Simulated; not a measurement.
{"material": "amorphous SiO₂/largely crystalline HfO₂ with an oxide layer of 50% Al and 50% Sn", "family": "dipole layers between amorphous silica and largely crystalline hafnia", "design": {"dopant": "Al", "codopant": "Sn", "share": 50}, "added_cations_1e14_per_cm2": {"Al": 3.63, "Sn": 3.63}, "method": "Learned potentials made this structure. NEP89 quenched the two films, and PET-MAD relaxed them, and then, with every mass set to 25 u, melted the middle of the stack at 5000 K, held it at 3200 K for 4.5 ps, cooled it to 1400 K in 9 ps and then to 100 K, and relaxed it. r²SCAN at 500 eV (PAW, Γ point, dipole correction) then relaxed it for up to 12 steps, towards 0.12 eV/Å. Atoms tagged 0 stayed where the potentials put them, and those tagged 2 moved as one body. The undoped stacks' and crystalline oxides' values were calculated beforehand in the DFT code, with the same PAW files. A threshold shift is the vacuum step of a blank, which is the same stack with a layer of HfO₂, less this stack's.", "check_against_measurements": "This method missed its check: for six elements, differences between mean shifts were 0.32 V off, where 0.25 was allowed and predicting no change gives 0.44. That supports a large change's direction, and not its size. The other quantities are unchecked. Measured with Al alone, in other stacks: +40 mV for each 10¹⁴/cm² (Suarez-Segovia et al., IEEE Electron Device Letters), and +0.12 V for 0.56 nm of its oxide (Zheng et al., IEEE Transactions on Electron Devices, 2022). No measured shift was compared for Sn.", "limits": "There is no silicon channel, gate metal or fixed charge, and the layer was put at the interface by hand. The potentials have no explicit long-range electrostatics. PET-MAD's energies favour large dipoles more than r²SCAN's do, so it probably exaggerates differences between layers. The slab's free faces can set its gap. The melt's height is fixed by an assumed volume for each oxide, which the added thickness mostly repeats.", "note": "This is one small glass. Its step scatters from glass to glass by 0.6 to 1.2 V, depending on the layer, so only the mean of many is a prediction. A state's shares are as the DFT code divides it among the atoms, and another division would give other shares.", "zero_of_the_shifts": "The blank only adds HfO₂ to HfO₂, which should shift nothing, yet its vacuum step lies 0.26 ± 0.05 V from that of the stack with no layer, for an unknown cause. So the zero of these shifts is unsure by about that much, and those from the blank were mostly more negative than the measured ones.", "threshold_shift_of_all_cells_V": {"mean": 0.034, "standard_error": 0.079, "cells": 118, "mean_from_the_stack_with_no_layer": 0.298}, "r2SCAN": {"vacuum_step_hafnia_less_silica_eV": -1.007, "slab_gap_eV": 3.413, "highest_filled_state_shares": {"O": 0.95, "Si": 0.0, "Hf": 0.04, "Sn": 0.01, "Al": 0.0}, "lowest_empty_state_shares": {"O": 0.59, "Si": 0.01, "Hf": 0.07, "Sn": 0.3, "Al": 0.02}, "threshold_shift_V": -0.41, "largest_force_left_eV_per_angstrom": 0.112, "dopants": {"Al": {"effective_coordination_number": 3.95, "oxygen_bond_angstrom": 1.789, "share_of_its_oxygens_on_Si": 0.36, "share_of_its_oxygens_on_Hf": 0.79}, "Sn": {"effective_coordination_number": 5.16, "oxygen_bond_angstrom": 2.049, "share_of_its_oxygens_on_Si": 0.32, "share_of_its_oxygens_on_Hf": 0.63}}, "Si_O_Si_bridges": 41, "oxygens_on_one_Si": 14, "O_O_bonds": 0}, "structure_from_the_learned_potentials": {"cell_angstrom": [10.5, 10.5, 29.0], "elements": "O O O O O O Si O O O O O Si Si O O Si O O Si O O Si Si O O O Si O Si Si O O O O O Si O O O Si O O Si Si Si O Si Si Si Si Si O O Si Si O O O O O Si O O Si O O O O O O O Hf O Hf Hf O Hf Hf Hf O Hf O O O O O O O Hf Hf O Hf Hf O O O O Hf O O O Hf O O O O Hf O O O O O Hf O O O Hf Hf Hf O Hf O O O Hf Hf O O O O O O O O O O Hf Hf O O O Hf O O Sn O O Al O O O O O Sn Al O O O Sn O Sn O Al O Al", "tags": "1101110100001111010000111111010101100110101000101111100111111001100000012111212122221221212121112122112121121112211121111222212211221222212111221111111111111111111111", "positions_angstrom": [[3.745, 4.856, 10.148], [3.44, 9.753, 13.129], [5.738, 10.232, 6.338], [6.769, 9.468, 12.981], [1.469, 7.178, 16.419], [4.978, 2.054, 10.138], [6.43, 6.566, 7.566], [2.715, 6.882, 11.404], [1.25, 0.537, 7.451], [0.655, 1.933, 5.331], [3.642, 8.702, 6.776], [6.142, 5.999, 9.088], [5.392, 4.295, 14.193], [6.711, 6.72, 10.506], [10.049, 1.372, 9.157], [6.946, 0.437, 10.849], [0.728, 7.141, 7.967], [2.337, 2.002, 9.414], [9.621, 7.134, 5.421], [8.644, 1.46, 8.306], [10.139, 5.967, 7.725], [3.02, 0.403, 5.658], [3.934, 6.458, 10.442], [8.114, 4.36, 11.925], [9.105, 9.943, 11.984], [1.5, 2.091, 16.162], [0.701, 8.521, 11.563], [3.348, 8.93, 14.478], [0.461, 9.756, 5.226], [7.564, 9.607, 11.577], [0.999, 1.764, 8.488], [5.294, 6.814, 11.284], [2.16, 6.698, 7.315], [0.872, 7.036, 9.58], [0.358, 6.025, 12.231], [4.944, 6.432, 6.852], [1.363, 0.512, 5.835], [7.554, 2.354, 9.136], [9.621, 3.788, 11.878], [7.773, 0.113, 8.079], [3.709, 1.082, 9.599], [8.379, 9.39, 5.909], [5.046, 4.365, 12.634], [7.14, 9.61, 6.966], [4.124, 10.233, 6.716], [3.674, 7.267, 7.487], [7.116, 3.094, 11.548], [10.28, 2.947, 6.316], [1.12, 7.033, 11.194], [0.077, 9.573, 12.582], [2.75, 0.391, 12.213], [0.349, 4.441, 12.769], [3.954, 4.208, 14.953], [0.056, 8.493, 7.372], [9.87, 8.713, 5.919], [6.67, 1.985, 10.448], [3.437, 1.818, 12.52], [1.134, 0.341, 12.462], [7.803, 5.625, 10.957], [8.458, 5.225, 15.973], [8.08, 5.081, 13.384], [9.252, 5.818, 6.368], [8.962, 2.128, 6.854], [7.384, 8.233, 10.664], [7.68, 5.881, 14.726], [9.746, 4.379, 5.725], [3.961, 7.389, 9.082], [6.796, 8.162, 7.63], [7.65, 5.815, 6.774], [4.055, 0.388, 8.209], [0.745, 3.134, 7.631], [3.259, 10.498, 10.698], [5.13, 6.75, 22.244], [8.667, 4.201, 19.599], [6.907, 9.185, 14.872], [8.548, 5.374, 17.957], [5.129, 2.866, 23.718], [6.861, 8.23, 19.521], [3.379, 4.162, 23.348], [1.718, 0.106, 17.515], [1.63, 2.866, 23.72], [6.881, 9.413, 23.345], [10.38, 0.383, 21.959], [6.88, 2.912, 21.763], [8.634, 9.427, 18.966], [5.132, 8.118, 23.715], [5.129, 0.058, 23.77], [3.984, 3.856, 17.966], [3.378, 2.911, 21.763], [1.354, 5.7, 18.125], [3.38, 9.412, 23.345], [10.446, 9.652, 16.757], [6.877, 4.162, 23.348], [10.435, 2.854, 19.588], [6.067, 5.665, 14.741], [1.648, 4.198, 19.495], [3.38, 0.384, 21.956], [2.124, 4.802, 16.453], [8.628, 6.748, 22.245], [10.383, 8.162, 21.759], [1.47, 9.397, 19.148], [8.676, 1.766, 20.148], [10.38, 9.41, 23.346], [1.643, 1.821, 20.229], [3.381, 5.635, 21.958], [1.46, 7.066, 20.127], [5.152, 1.729, 19.971], [1.629, 6.748, 22.243], [0.093, 1.244, 18.261], [10.373, 4.153, 17.62], [6.794, 3.955, 17.738], [8.63, 8.117, 23.716], [8.629, 0.059, 23.774], [6.978, 2.945, 19.652], [4.855, 9.043, 15.199], [7.726, 0.214, 15.778], [10.381, 2.91, 21.765], [8.943, 0.349, 17.504], [10.246, 8.206, 19.657], [3.332, 2.938, 19.693], [7.878, 7.496, 14.855], [5.131, 1.499, 22.245], [3.381, 8.161, 21.761], [1.629, 5.308, 23.771], [5.129, 5.308, 23.772], [5.118, 5.529, 18.49], [1.63, 1.498, 22.247], [8.631, 2.867, 23.72], [6.226, 9.074, 17.454], [5.306, 4.259, 20.003], [8.626, 5.308, 23.774], [6.878, 5.634, 21.958], [4.46, 6.634, 16.595], [6.883, 8.163, 21.76], [1.629, 8.116, 23.714], [6.882, 0.386, 21.957], [1.631, 0.057, 23.773], [3.261, 8.202, 19.64], [10.379, 4.162, 23.349], [3.236, 6.444, 18.66], [5.163, 7.025, 20.05], [8.549, 7.156, 20.205], [8.632, 1.499, 22.248], [10.377, 5.634, 21.96], [2.269, 9.635, 15.536], [6.976, 2.394, 16.279], [5.016, 1.618, 16.503], [9.022, 2.301, 16.343], [4.763, 8.316, 16.831], [10.085, 6.749, 18.232], [7.07, 1.33, 18.132], [3.176, 1.367, 18.221], [6.907, 6.595, 18.227], [3.015, 7.373, 14.338], [3.538, 3.602, 11.659], [2.916, 6.239, 15.7], [10.494, 8.942, 14.062], [1.722, 3.849, 12.219], [5.174, 9.509, 19.788], [3.286, 2.96, 16.351], [6.383, 3.059, 14.547], [5.116, 0.403, 18.306], [0.176, 4.103, 14.359], [0.758, 8.577, 15.574], [3.596, 9.269, 17.778], [0.042, 3.312, 15.958]]}, "structure_after_r2SCAN": {"cell_angstrom": [10.5, 10.5, 29.0], "elements": "O O O O O O Si O O O O O Si Si O O Si O O Si O O Si Si O O O Si O Si Si O O O O O Si O O O Si O O Si Si Si O Si Si Si Si Si O O Si Si O O O O O Si O O Si O O O O O O O Hf O Hf Hf O Hf Hf Hf O Hf O O O O O O O Hf Hf O Hf Hf O O O O Hf O O O Hf O O O O Hf O O O O O Hf O O O Hf Hf Hf O Hf O O O Hf Hf O O O O O O O O O O Hf Hf O O O Hf O O Sn O O Al O O O O O Sn Al O O O Sn O Sn O Al O Al", "tags": "1101110100001111010000111111010101100110101000101111100111111001100000012111212122221221212121112122112121121112211121111222212211221222212111221111111111111111111111", "positions_angstrom": [[3.602, 4.874, 10.096], [3.228, 9.881, 13.109], [5.738, 10.232, 6.338], [6.644, 9.564, 12.881], [1.056, 7.414, 16.435], [4.92, 2.068, 10.052], [6.43, 6.566, 7.566], [2.637, 6.859, 11.419], [1.25, 0.537, 7.451], [0.655, 1.933, 5.331], [3.642, 8.702, 6.776], [6.142, 5.999, 9.088], [5.042, 4.063, 14.162], [6.63, 6.744, 10.498], [10.047, 1.37, 9.154], [6.827, 0.482, 10.756], [0.728, 7.141, 7.967], [2.318, 2.03, 9.41], [9.621, 7.134, 5.421], [8.644, 1.46, 8.306], [10.139, 5.967, 7.725], [3.02, 0.403, 5.658], [3.853, 6.459, 10.435], [7.87, 4.408, 11.952], [8.988, 9.955, 11.779], [1.077, 2.227, 16.236], [0.654, 8.523, 11.636], [3.012, 9.142, 14.484], [0.461, 9.756, 5.226], [7.432, 9.658, 11.465], [0.999, 1.764, 8.488], [5.214, 6.78, 11.281], [2.16, 6.698, 7.315], [0.831, 7.079, 9.587], [0.236, 6.037, 12.213], [4.944, 6.432, 6.852], [1.363, 0.512, 5.835], [7.553, 2.376, 9.114], [9.37, 3.839, 11.987], [7.773, 0.113, 8.079], [3.675, 1.082, 9.584], [8.379, 9.39, 5.909], [4.803, 4.358, 12.606], [7.14, 9.61, 6.966], [4.124, 10.233, 6.716], [3.674, 7.267, 7.487], [6.917, 3.158, 11.482], [10.28, 2.947, 6.316], [1.041, 7.044, 11.208], [-0.093, 9.637, 12.492], [2.564, 0.432, 12.085], [0.133, 4.48, 12.81], [3.558, 3.756, 14.719], [0.056, 8.493, 7.372], [9.87, 8.713, 5.919], [6.572, 2.033, 10.367], [3.279, 1.848, 12.315], [0.95, 0.408, 12.328], [7.75, 5.702, 10.984], [8.11, 5.32, 15.951], [7.597, 5.106, 13.391], [9.252, 5.818, 6.368], [8.962, 2.128, 6.854], [7.231, 8.277, 10.596], [7.171, 5.848, 14.757], [9.746, 4.379, 5.725], [3.961, 7.389, 9.082], [6.796, 8.162, 7.63], [7.65, 5.815, 6.774], [4.055, 0.388, 8.209], [0.745, 3.134, 7.631], [3.144, 10.458, 10.62], [4.692, 6.943, 22.263], [8.267, 4.348, 19.568], [6.527, 9.295, 14.755], [8.136, 5.505, 17.932], [4.691, 3.059, 23.736], [6.436, 8.383, 19.547], [2.942, 4.355, 23.366], [1.294, 0.285, 17.55], [1.192, 3.059, 23.738], [6.443, 9.606, 23.364], [9.942, 0.576, 21.978], [6.442, 3.105, 21.782], [8.249, 9.547, 18.976], [4.694, 8.311, 23.734], [4.692, 0.251, 23.788], [3.59, 3.991, 17.979], [2.94, 3.104, 21.781], [0.957, 5.835, 18.095], [2.942, 9.605, 23.364], [10.064, 9.829, 16.722], [6.44, 4.355, 23.366], [10.004, 2.997, 19.602], [5.619, 5.38, 14.941], [1.23, 4.363, 19.482], [2.942, 0.577, 21.974], [1.881, 5.032, 16.401], [8.19, 6.941, 22.264], [9.945, 8.356, 21.777], [1.046, 9.544, 19.163], [8.252, 1.934, 20.172], [9.942, 9.603, 23.365], [1.212, 1.995, 20.246], [2.943, 5.828, 21.977], [1.046, 7.215, 20.139], [4.73, 1.912, 19.996], [1.192, 6.941, 22.262], [-0.34, 1.372, 18.305], [10.013, 4.286, 17.578], [6.403, 4.05, 17.714], [8.192, 8.31, 23.735], [8.192, 0.252, 23.793], [6.561, 3.108, 19.66], [4.517, 9.25, 15.218], [7.339, 0.22, 15.816], [9.943, 3.103, 21.784], [8.537, 0.452, 17.523], [9.829, 8.328, 19.677], [2.894, 3.111, 19.713], [7.211, 7.481, 14.826], [4.693, 1.692, 22.263], [2.943, 8.354, 21.779], [1.192, 5.501, 23.789], [4.692, 5.501, 23.79], [4.705, 5.699, 18.482], [1.192, 1.691, 22.266], [8.193, 3.06, 23.739], [5.818, 9.226, 17.607], [4.923, 4.451, 19.995], [8.188, 5.501, 23.792], [6.44, 5.827, 21.976], [4.095, 6.868, 16.578], [6.446, 8.356, 21.778], [1.192, 8.31, 23.733], [6.444, 0.579, 21.976], [1.193, 0.25, 23.791], [2.835, 8.371, 19.65], [9.941, 4.355, 23.368], [2.822, 6.614, 18.635], [4.734, 7.196, 20.039], [8.122, 7.318, 20.226], [8.194, 1.692, 22.267], [9.94, 5.827, 21.978], [1.915, 9.859, 15.496], [6.56, 2.437, 16.314], [4.61, 1.701, 16.593], [8.607, 2.386, 16.357], [4.407, 8.535, 16.862], [9.679, 6.858, 18.249], [6.672, 1.436, 18.183], [2.744, 1.532, 18.273], [6.516, 6.717, 18.247], [2.64, 7.593, 14.349], [3.274, 3.669, 11.619], [2.508, 6.564, 15.767], [10.169, 9.113, 14.0], [1.472, 3.804, 12.258], [4.7, 9.687, 19.87], [2.867, 3.077, 16.39], [6.1, 2.862, 14.466], [4.694, 0.557, 18.379], [-0.11, 4.194, 14.396], [0.406, 8.8, 15.533], [3.188, 9.449, 17.783], [-0.395, 3.388, 15.964]]}, "run_times": ["melt and quench of 2 cells with the learned potential PET-MAD, 64 runs (166 atoms): 2,218 to 4,771 s each on 4 vCPUs (AMD EPYC, Intel Xeon).", "r²SCAN relaxation, 128 runs (166 atoms): 93 to 1,556 s each on 16 vCPUs (AMD EPYC, Intel Xeon).", "HSE06 single point, 4 runs (166 atoms): 420 to 564 s each on 16 vCPUs (AMD EPYC)."]}